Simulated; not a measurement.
{"formula": "TbFe6Ge6", "space_group": "Cmcm", "property": "relaxed structure and formation energy", "method": {"name": "r²SCAN", "program": "our DFT code", "known_error": "On magnetic metals in our tests, it missed measured formation enthalpies by 0.08 eV per atom and volumes by 2% on average. Its competing phases and elements may have used any of our builds. Put on one zero, their energies agreed within 0.13 meV per atom in nine of ten, but about one magnetic run in fifty ended in another state."}, "notes": ["A learned potential took the relaxation's first steps, and DFT finished it. No distortion of lower symmetry was looked for, except any that an order of spins or orbitals brings, so the crystal may be unstable against one.", "The hull is built from a list of measured and predicted phases of these elements, in the same method. Most of those were relaxed by a learned potential and then loosely by DFT, which in a few left the potential's cell as it was.", "The states at the Fermi level are averaged over about 0.1 eV.", "A label such as Fe1 counts that element's sites, in the structure's order.", "Tb is calculated as trivalent, with its 4f electrons held in the core, so their moment and levels are left out. Its PAW file is pslibrary's, regenerated with an added f projector that was set by agreement with VASP.", "Holding 4f in the core leaves false steps in formation energy from one lanthanide to the next. The energy above the hull mostly cancels these steps. r²SCAN puts the magnetic metals Cr, Fe and Co too low in energy beside many of their compounds, so one that has been made can seem unstable, most of all where that element is among its competing phases. In our tests, the formation energies of CoSb, Co₂P, Zr₂Co, HfCo₂, FeGe, FeSi and Cr₃Si lay about 0.1 to 0.2 eV per atom above measured ones, but those of Pt's alloys with Cr or Fe (CrPt₃, FePt, FePt₃ and Fe₃Pt) lay about as far below. A frozen 4f shell overstates the lanthanides' contraction.", "r²SCAN can give a metal moments that are too large, or that the real one lacks, and can choose the wrong order."], "structure": {"cell": {"a": 8.178, "b": 17.703, "c": 5.129}, "sites": [["Tb", "4c", 0, 0.1275, 0.25], ["Fe", "8d", 0.25, 0.25, 0], ["Fe", "8e", 0.2499, 0, 0], ["Fe", "8g", 0.2495, 0.3751, 0.25], ["Ge", "4c", 0, 0.2955, 0.25], ["Ge", "4c", 0, 0.46, 0.25], ["Ge", "4c", 0, 0.7895, 0.25], ["Ge", "4c", 0, 0.9579, 0.25], ["Ge", "8g", 0.1535, 0.6247, 0.25]], "relaxed_in": "r²SCAN", "before_relaxation": {"source": "a measured one from the Crystallography Open Database", "space_group": "Cmcm", "cell": {"a": 8.131, "b": 17.699, "c": 5.126}, "sites": [["Tb", "4c", 0, 0.1257, 0.25], ["Fe", "8d", 0.25, 0.25, 0], ["Fe", "8e", 0.2502, 0, 0], ["Fe", "8g", 0.2498, 0.3746, 0.25], ["Ge", "4c", 0, 0.2936, 0.25], ["Ge", "4c", 0, 0.4569, 0.25], ["Ge", "4c", 0, 0.7866, 0.25], ["Ge", "4c", 0, 0.957, 0.25], ["Ge", "8g", 0.1523, 0.6248, 0.25]]}}, "values": {"formation_energy_eV_per_atom": -0.215, "energy_above_hull_meV_per_atom": 2, "band_gap_eV": 0.0, "states_at_fermi_level_per_eV_per_atom": 0.35, "unenhanced_sommerfeld_coefficient_mJ_per_K2_per_mol_of_atoms": 0.83, "density_g_per_cm3": 8.32, "volume_Å3_per_atom": 14.28, "magnetic_order_without_4f_moments": "antiferromagnetic", "kind_of_order_is_decided_in_this_method": true, "net_moment_without_4f_moments_μB_per_formula_unit": 0.0, "dimensions_of_bonding": 3, "is_polar": false, "nearest_neighbours_Å": {"Fe–Ge": 2.48, "Ge–Ge": 2.51, "Tb–Ge": 2.83}, "neighbours": {"Tb": "8 Ge at 2.83 to 3.00 Å and 12 Fe (4 at 3.25, 4 at 3.28 and 4 at 3.30 Å)", "Fe1, Fe2 and Fe3": "6 Ge at 2.48 to 2.68 Å, 4 Fe at 2.56 Å and 2 Tb at 3.25 to 3.30 Å", "Ge1": "6 Fe (2 at 2.48 and 4 at 2.54 Å), 3 Ge (1 at 2.91 and 2 at 2.97 Å) and 1 Tb at 2.97 Å", "Ge2": "6 Fe (4 at 2.52 and 2 at 2.53 Å) and 3 Ge (1 at 2.91 and 2 at 2.93 Å)", "Ge3": "6 Fe (4 at 2.51 and 2 at 2.55 Å), 2 Tb at 2.96 Å and 3 Ge (2 at 2.97 and 1 at 2.98 Å)", "Ge4": "6 Fe (2 at 2.52 and 4 at 2.53 Å), 3 Ge (2 at 2.97 and 1 at 2.98 Å) and 3 Tb (2 at 2.98 and 1 at 3.00 Å)", "Ge5": "1 Ge at 2.51 Å, 6 Fe (2 at 2.67 and 4 at 2.68 Å) and 1 Tb at 2.83 Å"}, "lowest_mixture_of_other_formulas": [{"formula": "Fe3Ge", "space_group": "Pm-3m", "share_of_atoms": 0.41, "formation_energy_eV_per_atom": -0.075, "structure_is_from": "the Materials Project"}, {"formula": "TbFe2Ge2", "space_group": "I4/mmm", "share_of_atoms": 0.385, "formation_energy_eV_per_atom": -0.484, "structure_is_from": "the Materials Project"}, {"formula": "Ge", "share_of_atoms": 0.205}], "energy_above_that_mixture_meV_per_atom": 2}, "measured": ["Measured at an unlisted temperature: a = 8.131 Å, b = 17.699 Å and c = 5.126 Å (Zaharko et al., Journal of Magnetism and Magnetic Materials, 1998; COD 1006166). The relaxed volume is 0.7% larger. In the measured cell, the relaxed fractional coordinates put every atom within 0.06 Å of its measured place.", "Measured: volume 14.19 Å³/atom (diffraction)."], "notes_on_the_results": {"notes": ["The formation energy is relative to hcp Tb (taken without spin, though weak 5d moments would lower that metal by about 20 meV per atom in r²SCAN with 4f frozen), ferromagnetic bcc Fe and diamond Ge.", "Another structure of this formula, one built by analogy with a form of ErFe₆Ge₆, in space group P6/mmm, lies 2 meV per atom above the crystal, which counts as a tie, and has nearly the same volume.", "The relaxed crystal is itself among the listed phases, one from the Materials Project, and the Materials Project or the COD lists a sample in its space group."]}, "run_times": {"relaxation_and_ground_state": ["The learned potential PET-OMat, first guess at the structure, which DFT may not use (26 atoms): 13 s on 4 vCPUs (AMD EPYC).", "Our DFT code, r²SCAN single point, 57 runs: from 23 s (26 atoms, 24 k-points, spin-polarised) to 9.7 min (52 atoms, 112 k-points, spin-polarised) on 4 vCPUs, summing to 2.9 h.", "Our DFT code, r²SCAN single point, 16 runs (spin-polarised, light settings): from 23 s to 2.2 min (both of those: 26 atoms, 120 k-points) on 16 vCPUs, summing to 17 min.", "Our DFT code, r²SCAN single point, 5 runs (spin-polarised, light settings): from 4 s (26 atoms, 120 k-points) to 8 s (52 atoms, 96 k-points) on one H100 GPU, summing to 29 s.", "Our DFT code, r²SCAN relaxation (26 atoms, 120 k-points, spin-polarised, 6 steps): 1.9 min on 4 vCPUs (AMD EPYC 9R45).", "Our DFT code, r²SCAN relaxation, 2 runs (spin-polarised): 99 s (26 atoms, 120 k-points, 7 steps) and 2.6 min (52 atoms, 64 k-points, 5 steps) on 16 vCPUs.", "Our DFT code, r²SCAN single point with band energies (52 atoms, 112 k-points, bands at 94 k-points, spin-polarised): 4.8 min on 16 vCPUs (Intel Xeon).", "Together these used 19 vCPU-hours and 29 s of an H100."]}}